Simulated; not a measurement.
{"formula": "Y5Mg4Ru4", "space_group": "I4/m", "property": "optical response and colour of a metal", "method": {"name": "r²SCAN", "program": "dft", "known_error": "In our tests on 21 metals, its reflectance near 633 nm missed the measured one by 4 percentage points in the median, but by 19 to 28 in copper, TiN and AuAl₂, and in an earlier test by 38 in VN."}, "notes": ["The spectrum is that of independent particles, without local fields or spin–orbit coupling. The free electrons' damping isn't calculated, but taken as 0.1 eV. The transitions between bands are smeared by 0.1 eV, and their lifetimes, which would smooth peaks and dips, are left out.", "A reflectance is a flat surface's at normal incidence, and the colour is that of its mirror reflection in daylight. They and ε are means over polarisations. The film is free-standing and has that mean ε, and the sunlight is AM1.5G. The sphere is far smaller than the wavelength, and a value for a range is a mean over photon energy. The dip is the lowest clear local minimum from 390 to 750 nm, and its place is only rough.", "The lowest plasmon is taken as the first energy at which ε₁ rises through zero with an ε₂ under 2, or under 5 if that zero is sharp. The strongest peak of energy loss can lie far higher. Over 8 eV ε₁ often grazes zero, so the plasmon can be many eV wide, and another zero could have counted. Its energy hasn't been tested against measurement."], "structure": {"cell": {"a": 11.552, "c": 4.152}, "sites": [["Y", "2a", 0, 0, 0], ["Y", "8h", 0.2952, 0.3695, 0], ["Mg", "8h", 0.1107, 0.5834, 0], ["Ru", "8h", 0.0578, 0.2374, 0]], "relaxed_in": "r²SCAN", "starting_structure": "a calculated one from the Alexandria database"}, "values": {"unscreened_plasma_energy_of_free_electrons_eV": 2.79, "least_unscreened_plasma_energy_over_polarisations_eV": 2.54, "polarisation_of_plasmon_and_onset": "along c", "lowest_plasmon_eV": 10.09, "interband_onset_eV": null, "reflectance_percent": {"450 nm": 58, "550 nm": 58, "633 nm": 61, "650 nm": 62}, "permittivity_at_633_nm": {"ε1": -5.8, "ε2": 23}, "dip_in_reflectance": {"wavelength_nm": 550, "reflectance_percent": 57}, "interband_ε2": {"0.5 eV": 67, "0.75 eV": 49, "1 eV": 37, "1.25 eV": 33, "1.5 eV": 37, "2 eV": 23, "3 eV": 16, "5 eV": 4.4}, "plasmonic_quality_−ε1/ε2_at_633_nm": 0.25, "colour_CIELAB": {"L*": 81, "a*": 2, "b*": -1, "C*": 2}, "sunlight_absorbed_by_an_opaque_piece_percent": 38, "daylight_through_a_10_nm_film_percent": 20, "width_of_hyperbolic_range_eV": 0.0, "absorption_of_a_small_sphere_in_water_um2_per_um3": {"400 to 700 nm": 13, "700 to 1350 nm": 3.9}, "mean_interband_ε2_from_800_to_2500_nm": 42}, "ground_state": {"method": "r²SCAN", "program": "dft", "energy_above_hull_meV_per_atom": 45, "magnetic_order": "none"}, "notes_on_the_results": {"notes": ["The free electrons' plasma energy is 2.79 eV (2.5 across c and 3.2 along c). The plasmon is given for light polarised along c, where the crystal conducts best. That polarisation's ε₁ first rises through zero at 0.53 eV, but with an ε₂ of 58 that is too damped to count as a plasmon. The lowest zero that is sharp, or has little loss, is the plasmon at 10.09 eV.", "For light polarised along c, the ε₂ of the transitions between bands is already over 1 at 0.3 eV, the lowest energy that is looked at, so no onset is given. A clear window, in which it stays under 1 just above the plasmon, is looked for only where the plasmon lies under 5 eV.", "The absorption of a small sphere of it in water has no strong, clear peak between 0.5 and 5 eV, but rises to 120 μm² per μm³ by 5 eV. The sphere's plasmon needs ε₁ near −3.5 and a small ε₂.", "From 0.87 eV to 1.01 eV, ε₁ is negative for one polarisation and positive for another, and that is the widest of several such stretches. But to count as hyperbolic it has to be larger in size than ε₂ in both, and no such range is 0.05 eV wide. Within that stretch it comes nearest at 0.92 eV, where ε is 2.6 + 43i across c and −3.1 + 45i along c."]}, "run_times": {"this_property": ["r²SCAN single point with independent-particle optics (13 atoms, 324 k-points, 162-point k-mesh for the optics, 205 bands, k·p interpolation between the k-points): 42 s on 16 vCPUs (AMD EPYC)."]}}